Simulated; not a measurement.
{"material": "amorphous SiO₂/largely crystalline HfO₂ with an oxide layer of 75% Li and 25% Na", "family": "dipole layers between amorphous silica and largely crystalline hafnia", "design": {"dopant": "Li", "codopant": "Na", "share": 25}, "added_cations_1e14_per_cm2": {"Li": 5.44, "Na": 1.81}, "method": "Learned potentials made this structure. NEP89 quenched the two films, and PET-MAD relaxed them, and then, with every mass set to 25 u, melted the middle of the stack at 5000 K, held it at 3200 K for 4.5 ps, cooled it to 1400 K in 9 ps and then to 100 K, and relaxed it. r²SCAN at 500 eV (PAW, Γ point, dipole correction) then relaxed it for up to 12 steps, towards 0.12 eV/Å. Atoms tagged 0 stayed where the potentials put them, and those tagged 2 moved as one body. The undoped stacks' and crystalline oxides' values were calculated beforehand in the DFT code, with the same PAW files. A threshold shift is the vacuum step of a blank, which is the same stack with a layer of HfO₂, less this stack's.", "check_against_measurements": "This method missed its check: for six elements, differences between mean shifts were 0.32 V off, where 0.25 was allowed and predicting no change gives 0.44. That supports a large change's direction, and not its size. The other quantities are unchecked. No measured shift was compared for Li. No measured shift was compared for Na.", "limits": "There is no silicon channel, gate metal or fixed charge, and the layer was put at the interface by hand. The potentials have no explicit long-range electrostatics. PET-MAD's energies favour large dipoles more than r²SCAN's do, so it probably exaggerates differences between layers. The slab's free faces can set its gap. The melt's height is fixed by an assumed volume for each oxide, which the added thickness mostly repeats.", "note": "This is one small glass. Its step scatters from glass to glass by 0.6 to 1.2 V, depending on the layer, so only the mean of many is a prediction. A state's shares are as the DFT code divides it among the atoms, and another division would give other shares.", "zero_of_the_shifts": "The blank only adds HfO₂ to HfO₂, which should shift nothing, yet its vacuum step lies 0.26 ± 0.05 V from that of the stack with no layer, for an unknown cause. So the zero of these shifts is unsure by about that much, and those from the blank were mostly more negative than the measured ones.", "threshold_shift_of_all_cells_V": {"mean": -1.028, "standard_error": 0.078, "cells": 127, "mean_from_the_stack_with_no_layer": -0.762}, "r2SCAN": {"vacuum_step_hafnia_less_silica_eV": -1.188, "slab_gap_eV": 4.503, "highest_filled_state_shares": {"Si": 0.01, "O": 0.93, "Hf": 0.05, "Li": 0.01, "Na": 0.0}, "lowest_empty_state_shares": {"Si": 0.0, "O": 0.4, "Hf": 0.6, "Li": 0.0, "Na": 0.0}, "threshold_shift_V": -0.904, "largest_force_left_eV_per_angstrom": 0.117, "dopants": {"Li": {"effective_coordination_number": 2.93, "oxygen_bond_angstrom": 1.946, "share_of_its_oxygens_on_Si": 0.79, "share_of_its_oxygens_on_Hf": 0.5}, "Na": {"effective_coordination_number": 4.96, "oxygen_bond_angstrom": 2.517, "share_of_its_oxygens_on_Si": 0.55, "share_of_its_oxygens_on_Hf": 0.55}}, "Si_O_Si_bridges": 41, "oxygens_on_one_Si": 15, "O_O_bonds": 0}, "structure_from_the_learned_potentials": {"cell_angstrom": [10.5, 10.5, 27.0], "elements": "Si O Si Si Si O O O O Si O O Si O O O O O Si O O Si O O Si Si O Si O Si O O O O Si O O Si O Si O O O Si Si O Si Si Si O Si O O O Si O O O O O O O O Si O O O O O Si O O O Hf Hf Hf Hf Hf Hf O Hf O Hf O O O O O Hf Hf O O O O Hf O O O Hf O O O O O Hf O O O O Hf Hf Hf Hf O O O O O O O O Hf O Hf O O O Hf O O O O Hf O O O O Hf O Hf O O Hf O Li Li O Na O Li O Li Li Li O Na", "tags": "111101100011101111100011001001100010010001111001001111000110010000110111121221211111212122211222211112121211212212112211112112211122112222221222111111111111", "positions_angstrom": [[6.516, 9.586, 11.038], [7.776, 10.29, 11.712], [6.341, 7.42, 13.066], [2.711, 7.967, 9.191], [8.864, 7.868, 6.243], [10.066, 2.33, 11.94], [3.314, 5.874, 12.22], [5.533, 2.681, 6.58], [7.373, 4.471, 5.94], [2.384, 2.802, 8.796], [3.371, 9.433, 9.199], [9.292, 4.063, 10.136], [5.375, 2.256, 16.957], [10.433, 10.126, 8.471], [1.976, 7.841, 10.628], [9.16, 1.448, 9.686], [9.384, 7.765, 10.193], [3.307, 1.656, 9.59], [8.07, 7.559, 9.333], [9.747, 3.645, 5.292], [7.304, 3.575, 8.385], [9.928, 2.061, 5.672], [7.824, 7.55, 13.59], [9.11, 4.836, 13.551], [4.35, 5.27, 8.7], [6.373, 3.944, 7.091], [1.551, 4.121, 13.061], [0.784, 9.171, 7.459], [3.167, 4.187, 8.581], [4.719, 5.068, 11.886], [4.645, 3.734, 12.767], [6.188, 0.344, 5.562], [8.029, 0.079, 7.407], [1.421, 7.861, 8.145], [10.07, 2.645, 10.38], [2.064, 2.247, 7.333], [4.922, 0.519, 7.914], [3.909, 0.905, 14.883], [10.311, 8.581, 6.322], [8.949, 4.845, 6.073], [3.718, 6.763, 8.78], [2.038, 6.182, 14.652], [5.768, 8.565, 12.075], [8.425, 4.635, 8.912], [4.23, 0.314, 9.344], [1.906, 10.106, 6.776], [2.13, 1.106, 6.199], [3.834, 8.574, 14.246], [5.07, 1.144, 6.414], [5.334, 5.141, 7.432], [1.414, 8.206, 12.148], [0.803, 6.654, 12.424], [5.345, 0.119, 10.493], [7.663, 5.962, 9.406], [7.746, 10.481, 5.801], [3.649, 1.097, 5.616], [9.071, 6.394, 5.568], [4.917, 4.984, 10.235], [0.309, 9.29, 12.312], [9.815, 1.931, 7.301], [0.899, 1.515, 5.201], [2.686, 8.344, 13.159], [9.45, 4.824, 7.63], [9.256, 0.728, 8.24], [8.181, 7.773, 7.728], [7.981, 8.925, 5.362], [6.007, 5.935, 12.462], [4.264, 10.111, 13.994], [8.751, 1.072, 5.084], [1.962, 5.673, 13.128], [6.904, 8.595, 9.783], [1.043, 2.886, 9.706], [1.765, 8.711, 17.87], [7.094, 8.959, 21.487], [5.377, 7.094, 16.523], [8.844, 6.375, 20.388], [5.342, 1.123, 20.385], [3.634, 4.59, 17.829], [5.342, 6.372, 20.389], [7.093, 5.785, 16.254], [7.142, 4.539, 17.846], [1.766, 3.517, 17.93], [8.787, 1.865, 16.33], [3.407, 8.242, 15.823], [1.841, 10.254, 21.856], [0.251, 3.25, 15.841], [0.097, 4.966, 19.908], [1.911, 6.056, 18.036], [0.093, 8.962, 21.488], [1.842, 6.373, 20.392], [0.089, 10.215, 19.903], [1.832, 0.811, 18.278], [3.771, 2.848, 16.694], [3.591, 10.21, 19.901], [0.093, 3.709, 21.489], [7.094, 2.236, 20.097], [1.84, 2.56, 21.913], [5.354, 6.086, 18.295], [8.745, 7.223, 16.635], [0.12, 0.74, 16.306], [8.798, 6.022, 18.282], [8.844, 7.81, 21.915], [6.884, 2.908, 16.522], [5.342, 10.252, 21.858], [7.099, 9.852, 17.703], [0.094, 7.492, 20.097], [8.788, 2.051, 14.323], [5.288, 1.531, 15.398], [8.841, 10.252, 21.862], [3.422, 9.782, 17.852], [8.844, 1.124, 20.387], [3.593, 8.959, 21.486], [10.491, 9.889, 17.782], [1.842, 7.813, 21.916], [5.402, 0.922, 18.009], [7.051, 8.273, 16.322], [7.095, 10.209, 19.902], [3.592, 7.485, 20.1], [3.089, 0.322, 16.184], [5.156, 8.784, 17.801], [10.416, 8.427, 16.106], [1.78, 2.001, 16.534], [0.092, 2.243, 20.094], [10.216, 3.383, 13.753], [10.38, 5.928, 16.276], [7.094, 7.486, 20.098], [8.84, 5.001, 21.859], [1.546, 7.173, 16.33], [8.849, 0.778, 18.275], [8.818, 8.698, 18.072], [5.343, 2.56, 21.912], [3.589, 4.958, 19.906], [0.076, 4.607, 17.746], [8.928, 3.482, 17.786], [7.09, 4.96, 19.904], [3.592, 2.236, 20.098], [5.341, 5.001, 21.862], [3.591, 3.708, 21.489], [8.844, 2.56, 21.915], [1.84, 1.125, 20.384], [4.155, 5.466, 16.128], [5.343, 7.811, 21.912], [7.093, 3.707, 21.487], [1.842, 5.002, 21.868], [8.377, 1.37, 12.5], [0.318, 6.695, 10.316], [5.386, 3.502, 18.229], [7.002, 4.326, 14.147], [5.17, 7.589, 14.289], [3.944, 3.855, 14.732], [2.778, 1.972, 14.413], [9.23, 6.513, 12.877], [2.957, 2.825, 12.694], [9.459, 9.474, 11.058], [7.683, 0.251, 16.089], [8.987, 9.552, 13.947]]}, "structure_after_r2SCAN": {"cell_angstrom": [10.5, 10.5, 27.0], "elements": "Si O Si Si Si O O O O Si O O Si O O O O O Si O O Si O O Si Si O Si O Si O O O O Si O O Si O Si O O O Si Si O Si Si Si O Si O O O Si O O O O O O O O Si O O O O O Si O O O Hf Hf Hf Hf Hf Hf O Hf O Hf O O O O O Hf Hf O O O O Hf O O O Hf O O O O O Hf O O O O Hf Hf Hf Hf O O O O O O O O Hf O Hf O O O Hf O O O O Hf O O O O Hf O Hf O O Hf O Li Li O Na O Li O Li Li Li O Na", "tags": "111101100011101111100011001001100010010001111001001111000110010000110111121221211111212122211222211112121211212212112211112112211122112222221222111111111111", "positions_angstrom": [[6.494, 9.498, 11.004], [7.769, 10.171, 11.672], [6.361, 7.239, 12.969], [2.71, 7.969, 9.182], [8.864, 7.868, 6.243], [10.098, 2.203, 11.859], [3.322, 5.725, 12.061], [5.533, 2.681, 6.58], [7.373, 4.471, 5.94], [2.384, 2.802, 8.796], [3.35, 9.442, 9.192], [9.29, 4.054, 10.136], [5.347, 1.942, 16.75], [10.433, 10.126, 8.471], [1.95, 7.814, 10.592], [9.111, 1.459, 9.661], [9.375, 7.7, 10.171], [3.306, 1.654, 9.601], [8.055, 7.527, 9.313], [9.747, 3.645, 5.292], [7.304, 3.575, 8.385], [9.928, 2.061, 5.672], [7.839, 7.363, 13.511], [9.12, 4.666, 13.463], [4.35, 5.27, 8.7], [6.373, 3.944, 7.091], [1.55, 3.929, 12.829], [0.784, 9.171, 7.459], [3.167, 4.187, 8.581], [4.738, 4.923, 11.795], [4.638, 3.572, 12.643], [6.188, 0.344, 5.562], [8.029, 0.079, 7.407], [1.421, 7.861, 8.145], [10.064, 2.629, 10.334], [2.064, 2.247, 7.333], [4.922, 0.519, 7.914], [3.883, 0.655, 14.66], [10.311, 8.581, 6.322], [8.949, 4.845, 6.073], [3.718, 6.763, 8.78], [2.024, 5.926, 14.471], [5.793, 8.395, 11.988], [8.422, 4.626, 8.908], [4.228, 0.307, 9.344], [1.906, 10.106, 6.776], [2.13, 1.106, 6.199], [3.823, 8.334, 14.128], [5.07, 1.144, 6.414], [5.334, 5.141, 7.432], [1.349, 8.055, 12.109], [0.786, 6.469, 12.259], [5.326, 0.064, 10.505], [7.635, 5.94, 9.388], [7.746, 10.481, 5.801], [3.649, 1.097, 5.616], [9.071, 6.394, 5.568], [4.98, 4.903, 10.164], [0.244, 9.122, 12.351], [9.815, 1.931, 7.301], [0.899, 1.515, 5.201], [2.621, 8.129, 13.109], [9.45, 4.824, 7.63], [9.256, 0.728, 8.24], [8.181, 7.773, 7.728], [7.981, 8.925, 5.362], [6.043, 5.753, 12.367], [4.282, 9.846, 13.811], [8.751, 1.072, 5.084], [1.956, 5.477, 12.935], [6.882, 8.565, 9.715], [1.029, 2.892, 9.67], [1.726, 8.386, 17.667], [7.06, 8.59, 21.261], [5.346, 6.773, 16.348], [8.81, 6.005, 20.162], [5.307, 0.754, 20.16], [3.6, 4.254, 17.619], [5.308, 6.003, 20.163], [7.048, 5.462, 16.028], [7.117, 4.213, 17.622], [1.744, 3.173, 17.77], [8.748, 1.554, 16.134], [3.4, 7.976, 15.693], [1.806, 9.884, 21.631], [0.291, 3.006, 15.68], [0.063, 4.597, 19.683], [1.881, 5.716, 17.827], [0.059, 8.592, 21.262], [1.808, 6.004, 20.167], [0.055, 9.846, 19.678], [1.806, 0.461, 18.052], [3.736, 2.525, 16.5], [3.556, 9.841, 19.676], [0.059, 3.34, 21.264], [7.06, 1.867, 19.872], [1.806, 2.19, 21.687], [5.328, 5.729, 18.082], [8.71, 6.902, 16.394], [0.087, 0.452, 16.094], [8.755, 5.684, 18.047], [8.81, 7.441, 21.689], [6.862, 2.581, 16.33], [5.308, 9.882, 21.632], [7.072, 9.521, 17.484], [0.06, 7.122, 19.872], [8.784, 1.874, 14.162], [5.264, 1.275, 15.174], [8.806, 9.883, 21.636], [3.397, 9.45, 17.61], [8.81, 0.754, 20.161], [3.559, 8.59, 21.26], [10.462, 9.561, 17.548], [1.808, 7.444, 21.69], [5.372, 0.583, 17.77], [7.003, 7.956, 16.137], [7.06, 9.84, 19.676], [3.558, 7.116, 19.874], [3.073, 0.036, 15.953], [5.127, 8.443, 17.639], [10.384, 8.133, 15.881], [1.759, 1.69, 16.347], [0.058, 1.874, 19.869], [10.242, 3.225, 13.652], [10.363, 5.633, 16.078], [7.059, 7.117, 19.873], [8.805, 4.632, 21.633], [1.501, 6.88, 16.15], [8.806, 0.431, 18.054], [8.796, 8.362, 17.84], [5.308, 2.19, 21.686], [3.555, 4.589, 19.68], [0.061, 4.28, 17.526], [8.91, 3.153, 17.568], [7.056, 4.591, 19.678], [3.558, 1.867, 19.872], [5.306, 4.631, 21.636], [3.557, 3.338, 21.263], [8.81, 2.191, 21.689], [1.806, 0.756, 20.158], [4.115, 5.153, 15.921], [5.309, 7.441, 21.687], [7.059, 3.338, 21.261], [1.808, 4.633, 21.643], [8.434, 1.234, 12.37], [0.323, 6.625, 10.184], [5.358, 3.164, 18.02], [6.988, 4.01, 13.928], [5.149, 7.346, 14.148], [3.932, 3.627, 14.556], [2.754, 1.71, 14.178], [9.221, 6.334, 12.731], [2.954, 2.624, 12.493], [9.444, 9.35, 11.076], [7.661, -0.069, 15.86], [8.885, 9.416, 13.912]]}, "run_times": ["melt and quench of 2 cells with the learned potential PET-MAD, 64 runs (156 atoms): 2,222 to 4,991 s each on 4 vCPUs (AMD EPYC, Intel Xeon).", "r²SCAN relaxation, 127 runs (156 atoms): 95 to 758 s each on 16 vCPUs (AMD EPYC, Intel Xeon).", "HSE06 single point, 4 runs (156 atoms): 324 to 595 s each on 16 vCPUs (AMD EPYC, Intel Xeon)."]}